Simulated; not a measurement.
{"material": "Ag(001) on LaAlO₃(10−10) (rhombohedral perovskite structure)", "family": "metal films on oxides and halides", "design": {"metal": "Ag(001)", "substrate": "LaAlO3(10-10)"}, "interface": "Ag(001) on LaAlO₃(10−10) (rhombohedral perovskite structure)", "metal_structure": "fcc", "model": "A clean film on a clean face, at 0 K. It is strained to a common cell with at least six of its atoms to a layer, and never to a smaller one or a multiple of that, even where the two lattices match, so it usually meets the face at many different sites. The work of adhesion is the work to part them, or twice the metal's surface energy if that is less. The contact angle follows from it by the Young–Dupré equation.", "method": "r²SCAN+rVV10 with PAW at 450 eV, in the DFT code. The learned potential PET-MAD searched for the face's reconstruction and the film's placing, and DFT relaxed the lowest that it found, with the ceramic's lower half held and the film's outer layers rigid. There is no dipole correction. Each material's crystal and surface energy, and an insulator's band edges, were calculated once beforehand, and aren't among this design's timed runs.", "check_against_measurements": {"summary": "The work of adhesion was compared with published wetting, mostly read at second hand (Harding 1970, Ogino 1973, Li 1992, Gladkikh 2015, and others). Nearly all is of liquid drops, whose works were divided by 0.78, the median ratio of the liquids' measured tensions to the calculated surface energies. On 46 pairs, changes were 0.73 J/m² off, against 0.84 for predicting none, but changes of substrate alone were no better than predicting none, and Fe, Co and Ni on silica came out about 1 J/m² too low. So the least change is supported only for a change of metal. A single contact angle, fitted to all pairs, does better, at 0.60. Pairs that reacted in the laboratory were left out, though some are allowed here, such as Ti on MgO. The angle was not scored, and the height and the barrier are unchecked. Three pairs that were found later, on Y₂O₃ and BaTiO₃, were missed by 0.4 to 0.6 J/m², and leave those figures nearly as they are. Only 16 of the listed crystals were compared, so the rest are unchecked, as are films of Sb, Bi and compounds.", "properties": {"work of adhesion": {"bar": "missed, with an error in a change of 0.73 J/m² where at most 0.45 was allowed, and 73% of signs right where 80% were needed", "least_change_taken_as_resolved": "0.8 J/m²"}}, "failed": {"a work of adhesion's change between two substrates": "an error in a change of 0.68 J/m², against a bar of 0.45 and 0.60 for predicting no change"}}, "work_of_adhesion_J_per_m2": 0.77, "work_to_part_J_per_m2": 0.77, "work_to_part_before_sides_relax_J_per_m2": 0.85, "work_to_part_by_PET_MAD_J_per_m2": 0.51, "given_back_as_sides_relax_J_per_m2": {"film": 0.02, "ceramic": 0.06}, "contact_angle_degrees": 114, "metal_surface_energy_J_per_m2": 1.29, "ceramic_surface_energy_mean_of_both_faces_J_per_m2": 1.86, "first_layer_above_highest_ceramic_atom_angstrom": 1.88, "first_layer_to_nearest_ceramic_atom": {"Ag–O": {"least_angstrom": 2.24, "mean_angstrom": 3.02, "film_atoms": 17, "film_atoms_near_the_least": 6, "near_means_within_angstrom": 0.35}, "Ag–La": {"least_angstrom": 3.2, "mean_angstrom": 3.73, "film_atoms": 17, "film_atoms_near_the_least": 8, "near_means_within_angstrom": 0.35}, "Ag–Al": {"least_angstrom": 3.3, "mean_angstrom": 3.88, "film_atoms": 17, "film_atoms_near_the_least": 6, "near_means_within_angstrom": 0.35}}, "in_the_top_angstrom_of_a_cell_of_the_bare_face": "2 O and 2 La", "area_angstrom2": 140.0, "film_principal_strains": [0.0338, -0.0407], "angle_as_laid_between_film_shortest_in_plane_bond_and_face_shortest_repeat_degrees": 31.4, "k_mesh": [3, 2, 1], "electron_barrier_with_HSE06_edges_eV": 1.64, "ceramic_HSE06_gap_on_its_mesh_eV": 5.29, "barrier_range_over_the_middle_atoms_eV": 0.31, "barrier_definition": "The bulk's HSE06 conduction edge, lined up on the electrostatic potential at the slab's middle atoms, less the slab's r²SCAN+rVV10 Fermi level. The range is the span of those atoms' line-ups. That span is between single sites of a thin, relaxed slab, and isn't the mean's error. In 173 test designs the innermost atoms alone moved the mean by at most about 0.25 eV.", "bulk_HSE06_and_r2SCAN_edges_seconds_on_16_CPUs": 36, "crystals": ["LaAlO₃ is indexed in R-3c, with a = 5.353 Å, c = 13.077 Å, as DFT relaxed it. It started from the Crystallography Open Database's entry 1521190, which PET-MAD relaxed first."], "structure_relaxed_by_PET_MAD": {"cell_angstrom": [[4.056, -9.908, 0.0], [14.13, 0.0, 0.0], [0.0, 0.0, 28.964]], "elements": ["O", "O", "O", "O", "O", "O", "La", "La", "La", "La", "Al", "Al", "Al", "Al", "O", "O", "O", "O", "O", "O", "O", "O", "O", "O", "O", "O", "La", "La", "La", "La", "Al", "Al", "Al", "Al", "O", "O", "O", "O", "O", "O", "O", "O", "O", "O", "O", "O", "La", "La", "La", "La", "Al", "Al", "Al", "Al", "O", "O", "O", "O", "O", "O", "O", "O", "O", "O", "O", "O", "La", "La", "La", "La", "Al", "Al", "Al", "Al", "O", "O", "O", "O", "O", "O", "O", "O", "O", "O", "O", "O", "La", "La", "La", "La", "Al", "Al", "Al", "Al", "O", "O", "O", "O", "O", "O", "O", "O", "O", "O", "O", "O", "La", "La", "La", "La", "Al", "Al", "Al", "Al", "O", "O", "O", "O", "O", "O", "Ag", "Ag", "Ag", "Ag", "Ag", "Ag", "Ag", "Ag", "Ag", "Ag", "Ag", "Ag", "Ag", "Ag", "Ag", "Ag", "Ag", "Ag", "Ag", "Ag", "Ag", "Ag", "Ag", "Ag", "Ag", "Ag", "Ag", "Ag", "Ag", "Ag", "Ag", "Ag", "Ag", "Ag", "Ag", "Ag", "Ag", "Ag", "Ag", "Ag", "Ag", "Ag", "Ag", "Ag", "Ag", "Ag", "Ag", "Ag", "Ag", "Ag", "Ag", "Ag", "Ag", "Ag", "Ag", "Ag", "Ag", "Ag", "Ag", "Ag", "Ag", "Ag", "Ag", "Ag", "Ag", "Ag", "Ag", "Ag"], "positions_angstrom": [[7.016, -8.366, 5.501], [4.988, -3.412, 5.501], [11.271, -1.504, 5.5], [13.299, -6.458, 5.5], [13.994, -3.25, 6.619], [16.022, -8.204, 6.619], [8.982, -7.933, 6.414], [6.954, -2.979, 6.414], [15.004, -5.385, 6.414], [12.976, -0.43, 6.414], [12.059, -6.616, 6.667], [10.031, -1.662, 6.667], [6.019, -9.119, 6.666], [3.991, -4.164, 6.666], [7.731, -5.211, 6.62], [5.703, -0.256, 6.62], [3.483, -5.816, 6.94], [1.455, -0.862, 6.94], [10.541, -5.791, 6.94], [8.513, -0.837, 6.94], [9.638, -3.254, 7.312], [11.666, -8.208, 7.312], [4.624, -8.256, 7.31], [2.596, -3.302, 7.31], [5.14, -3.922, 8.05], [7.168, -8.876, 8.05], [12.131, -3.669, 8.011], [14.159, -8.623, 8.011], [6.108, -6.216, 8.011], [4.08, -1.262, 8.011], [15.132, -2.465, 7.869], [17.16, -7.419, 7.869], [9.093, -4.97, 7.87], [7.065, -0.016, 7.87], [13.05, -5.984, 8.05], [11.022, -1.03, 8.05], [8.605, -6.692, 8.636], [6.577, -1.738, 8.636], [13.577, -1.581, 8.636], [15.605, -6.535, 8.636], [14.698, -4.066, 8.992], [16.726, -9.02, 8.992], [7.66, -4.134, 8.993], [9.688, -9.088, 8.993], [10.197, -4.731, 9.473], [12.225, -9.685, 9.473], [5.012, -9.512, 9.594], [2.984, -4.558, 9.594], [11.067, -7.043, 9.595], [9.039, -2.089, 9.595], [8.104, -8.254, 9.596], [6.076, -3.3, 9.596], [14.153, -5.771, 9.596], [12.125, -0.817, 9.596], [3.985, -6.816, 9.473], [1.957, -1.861, 9.473], [11.64, -2.546, 10.194], [13.668, -7.5, 10.194], [6.546, -7.362, 10.194], [4.518, -2.408, 10.194], [5.572, -4.889, 10.486], [7.605, -9.847, 10.481], [12.68, -4.986, 10.489], [10.652, -0.038, 10.482], [13.19, -0.606, 11.169], [15.217, -5.56, 11.179], [8.153, -5.334, 11.023], [6.126, -0.38, 11.029], [14.208, -2.861, 11.031], [16.24, -7.822, 11.018], [11.103, -4.13, 11.065], [13.137, -9.086, 11.061], [5.054, -6.605, 11.064], [3.026, -1.654, 11.062], [9.014, -7.659, 11.172], [6.982, -2.703, 11.173], [4.522, -8.305, 11.67], [2.49, -3.352, 11.688], [9.531, -3.296, 11.672], [11.559, -8.252, 11.686], [10.611, -5.703, 12.0], [8.588, -0.744, 12.004], [3.601, -5.834, 12.009], [1.569, -0.883, 11.99], [6.147, -6.386, 12.636], [4.1, -1.428, 12.653], [13.1, -6.178, 12.602], [11.067, -1.218, 12.621], [7.066, -8.699, 12.597], [5.045, -3.756, 12.622], [2.048, -4.969, 12.784], [0.029, -0.013, 12.77], [10.114, -7.406, 12.779], [8.089, -2.451, 12.774], [12.02, -3.538, 12.676], [14.074, -8.468, 12.62], [7.576, -4.162, 13.354], [9.582, -9.116, 13.368], [14.598, -4.118, 13.372], [16.647, -9.064, 13.345], [13.707, -1.602, 13.688], [15.741, -6.557, 13.716], [8.68, -6.583, 13.694], [6.648, -1.629, 13.686], [9.451, -2.205, 14.04], [11.485, -7.138, 14.051], [4.162, -7.038, 14.245], [2.14, -2.09, 14.233], [10.17, -4.45, 14.237], [12.187, -9.403, 14.238], [7.177, -5.749, 13.987], [5.14, -0.802, 13.999], [13.21, -3.243, 14.017], [15.25, -8.209, 13.969], [5.247, -9.149, 14.03], [3.199, -4.199, 14.06], [12.25, -3.929, 15.283], [14.275, -8.992, 15.142], [5.934, -5.855, 15.164], [3.965, -1.017, 15.247], [6.367, -9.965, 17.219], [4.786, -1.905, 17.214], [5.556, -5.957, 17.338], [7.146, -3.652, 17.238], [8.648, -1.34, 17.259], [8.027, -7.71, 17.283], [9.445, -5.349, 17.326], [11.032, -3.024, 17.274], [12.604, -0.715, 17.28], [10.401, -9.478, 17.263], [11.778, -7.078, 17.191], [13.461, -4.81, 17.159], [14.949, -2.435, 17.286], [14.235, -8.874, 17.328], [15.833, -6.563, 17.234], [3.139, -4.197, 17.168], [3.995, -8.292, 17.332], [0.421, -0.42, 19.339], [2.806, -2.168, 19.301], [3.619, -6.224, 19.336], [5.131, -3.89, 19.271], [6.684, -1.591, 19.315], [6.02, -7.995, 19.318], [7.511, -5.652, 19.362], [9.087, -3.327, 19.336], [10.626, -1.006, 19.312], [8.376, -9.748, 19.303], [9.933, -7.417, 19.342], [11.488, -5.083, 19.309], [12.994, -2.754, 19.335], [12.313, -9.16, 19.338], [13.802, -6.806, 19.256], [15.354, -4.502, 19.287], [16.176, -8.564, 19.353], [6.421, -10.03, 21.426], [4.743, -1.87, 21.426], [5.582, -5.95, 21.426], [7.121, -3.618, 21.426], [8.66, -1.287, 21.426], [7.96, -7.698, 21.426], [9.499, -5.367, 21.426], [11.038, -3.036, 21.426], [12.578, -0.704, 21.426], [10.338, -9.447, 21.426], [11.877, -7.116, 21.426], [13.417, -4.784, 21.426], [14.956, -2.453, 21.426], [14.256, -8.864, 21.426], [15.795, -6.533, 21.426], [3.204, -4.201, 21.426], [4.043, -8.281, 21.426], [0.406, -0.413, 23.464], [2.784, -2.161, 23.464], [3.623, -6.241, 23.464], [5.162, -3.91, 23.464], [6.702, -1.578, 23.464], [6.001, -7.99, 23.464], [7.54, -5.658, 23.464], [9.08, -3.327, 23.464], [10.619, -0.996, 23.464], [8.379, -9.738, 23.464], [9.919, -7.407, 23.464], [11.458, -5.076, 23.464], [12.997, -2.744, 23.464], [12.297, -9.155, 23.464], [13.836, -6.824, 23.464], [15.375, -4.493, 23.464], [16.214, -8.573, 23.464]]}, "structure_relaxed_by_DFT": {"cell_angstrom": [[4.056, -9.908, 0.0], [14.13, 0.0, 0.0], [0.0, 0.0, 28.964]], "elements": ["O", "O", "O", "O", "O", "O", "La", "La", "La", "La", "Al", "Al", "Al", "Al", "O", "O", "O", "O", "O", "O", "O", "O", "O", "O", "O", "O", "La", "La", "La", "La", "Al", "Al", "Al", "Al", "O", "O", "O", "O", "O", "O", "O", "O", "O", "O", "O", "O", "La", "La", "La", "La", "Al", "Al", "Al", "Al", "O", "O", "O", "O", "O", "O", "O", "O", "O", "O", "O", "O", "La", "La", "La", "La", "Al", "Al", "Al", "Al", "O", "O", "O", "O", "O", "O", "O", "O", "O", "O", "O", "O", "La", "La", "La", "La", "Al", "Al", "Al", "Al", "O", "O", "O", "O", "O", "O", "O", "O", "O", "O", "O", "O", "La", "La", "La", "La", "Al", "Al", "Al", "Al", "O", "O", "O", "O", "O", "O", "Ag", "Ag", "Ag", "Ag", "Ag", "Ag", "Ag", "Ag", "Ag", "Ag", "Ag", "Ag", "Ag", "Ag", "Ag", "Ag", "Ag", "Ag", "Ag", "Ag", "Ag", "Ag", "Ag", "Ag", "Ag", "Ag", "Ag", "Ag", "Ag", "Ag", "Ag", "Ag", "Ag", "Ag", "Ag", "Ag", "Ag", "Ag", "Ag", "Ag", "Ag", "Ag", "Ag", "Ag", "Ag", "Ag", "Ag", "Ag", "Ag", "Ag", "Ag", "Ag", "Ag", "Ag", "Ag", "Ag", "Ag", "Ag", "Ag", "Ag", "Ag", "Ag", "Ag", "Ag", "Ag", "Ag", "Ag", "Ag"], "positions_angstrom": [[7.016, -8.366, 5.501], [4.988, -3.412, 5.501], [11.271, -1.504, 5.5], [13.299, -6.458, 5.5], [13.994, -3.25, 6.619], [16.022, -8.204, 6.619], [8.982, -7.933, 6.414], [6.954, -2.979, 6.414], [15.004, -5.385, 6.414], [12.976, -0.43, 6.414], [12.059, -6.616, 6.667], [10.031, -1.662, 6.667], [6.019, -9.119, 6.666], [3.991, -4.164, 6.666], [7.731, -5.211, 6.62], [5.703, -0.256, 6.62], [3.483, -5.816, 6.94], [1.455, -0.862, 6.94], [10.541, -5.791, 6.94], [8.513, -0.837, 6.94], [9.638, -3.254, 7.312], [11.666, -8.208, 7.312], [4.624, -8.256, 7.31], [2.596, -3.302, 7.31], [5.14, -3.922, 8.05], [7.168, -8.876, 8.05], [12.131, -3.669, 8.011], [14.159, -8.623, 8.011], [6.108, -6.216, 8.011], [4.08, -1.262, 8.011], [15.132, -2.465, 7.869], [17.16, -7.419, 7.869], [9.093, -4.97, 7.87], [7.065, -0.016, 7.87], [13.05, -5.984, 8.05], [11.022, -1.03, 8.05], [8.605, -6.692, 8.636], [6.577, -1.738, 8.636], [13.577, -1.581, 8.636], [15.605, -6.535, 8.636], [14.698, -4.066, 8.992], [16.726, -9.02, 8.992], [7.66, -4.134, 8.993], [9.688, -9.088, 8.993], [10.197, -4.731, 9.473], [12.225, -9.685, 9.473], [5.012, -9.512, 9.594], [2.984, -4.558, 9.594], [11.067, -7.043, 9.595], [9.039, -2.089, 9.595], [8.104, -8.254, 9.596], [6.076, -3.3, 9.596], [14.153, -5.771, 9.596], [12.125, -0.817, 9.596], [3.985, -6.816, 9.473], [1.957, -1.861, 9.473], [11.64, -2.546, 10.194], [13.668, -7.5, 10.194], [6.546, -7.362, 10.194], [4.518, -2.408, 10.194], [5.565, -4.882, 10.508], [7.602, -9.844, 10.496], [12.677, -4.992, 10.501], [10.652, -0.043, 10.504], [13.199, -0.609, 11.16], [15.222, -5.569, 11.176], [8.14, -5.347, 11.033], [6.105, -0.395, 11.047], [14.18, -2.86, 11.045], [16.218, -7.824, 11.03], [11.097, -4.116, 11.072], [13.13, -9.076, 11.067], [5.059, -6.612, 11.067], [3.028, -1.667, 11.07], [9.012, -7.65, 11.17], [6.985, -2.687, 11.162], [4.521, -8.318, 11.642], [2.477, -3.369, 11.665], [9.519, -3.281, 11.644], [11.544, -8.241, 11.664], [10.591, -5.694, 12.015], [8.572, -0.729, 12.02], [3.596, -5.848, 12.03], [1.564, -0.896, 11.998], [6.179, -6.429, 12.606], [4.112, -1.456, 12.648], [13.099, -6.162, 12.64], [11.058, -1.18, 12.707], [7.079, -8.711, 12.639], [5.057, -3.78, 12.708], [2.033, -4.955, 12.775], [0.03, 0.004, 12.748], [10.117, -7.411, 12.776], [8.088, -2.458, 12.747], [12.008, -3.507, 12.658], [14.066, -8.412, 12.599], [7.588, -4.179, 13.291], [9.583, -9.13, 13.335], [14.57, -4.104, 13.336], [16.654, -9.024, 13.288], [13.664, -1.585, 13.677], [15.692, -6.553, 13.724], [8.652, -6.611, 13.71], [6.619, -1.657, 13.676], [9.418, -2.233, 14.032], [11.484, -7.165, 14.05], [4.121, -7.026, 14.227], [2.096, -2.073, 14.23], [10.139, -4.463, 14.228], [12.173, -9.447, 14.239], [7.159, -5.741, 13.961], [5.126, -0.8, 13.999], [13.191, -3.234, 14.003], [15.245, -8.226, 13.956], [5.226, -9.132, 14.02], [3.147, -4.177, 14.061], [12.228, -3.973, 15.227], [14.362, -9.31, 14.955], [5.787, -5.604, 14.98], [3.878, -0.904, 15.188], [6.378, -9.982, 17.062], [4.822, -1.943, 17.079], [5.584, -5.984, 17.18], [7.167, -3.666, 17.071], [8.644, -1.349, 17.113], [8.037, -7.723, 17.108], [9.444, -5.367, 17.214], [11.032, -3.028, 17.142], [12.629, -0.727, 17.105], [10.399, -9.502, 17.128], [11.789, -7.108, 17.015], [13.526, -4.869, 17.008], [14.943, -2.458, 17.169], [14.246, -8.889, 17.148], [15.859, -6.605, 17.051], [3.134, -4.218, 17.0], [4.011, -8.311, 17.193], [0.436, -0.44, 19.158], [2.817, -2.194, 19.115], [3.622, -6.24, 19.147], [5.14, -3.912, 19.095], [6.695, -1.613, 19.146], [6.039, -8.019, 19.132], [7.513, -5.666, 19.19], [9.095, -3.34, 19.16], [10.641, -1.024, 19.129], [8.377, -9.763, 19.125], [9.942, -7.438, 19.154], [11.508, -5.114, 19.12], [12.995, -2.77, 19.16], [12.322, -9.177, 19.145], [13.818, -6.832, 19.073], [15.373, -4.528, 19.116], [16.188, -8.586, 19.171], [6.428, -10.048, 21.21], [4.75, -1.888, 21.21], [5.589, -5.968, 21.21], [7.128, -3.637, 21.21], [8.667, -1.306, 21.21], [7.967, -7.717, 21.21], [9.506, -5.385, 21.21], [11.045, -3.054, 21.21], [12.585, -0.723, 21.21], [10.345, -9.465, 21.21], [11.884, -7.134, 21.21], [13.424, -4.802, 21.21], [14.963, -2.471, 21.21], [14.262, -8.882, 21.21], [15.802, -6.551, 21.21], [3.21, -4.22, 21.21], [4.049, -8.3, 21.21], [0.413, -0.431, 23.248], [2.791, -2.18, 23.248], [3.63, -6.26, 23.248], [5.169, -3.928, 23.248], [6.708, -1.597, 23.248], [6.008, -8.008, 23.248], [7.547, -5.677, 23.248], [9.087, -3.345, 23.248], [10.626, -1.014, 23.248], [8.386, -9.757, 23.248], [9.926, -7.425, 23.248], [11.465, -5.094, 23.248], [13.004, -2.763, 23.248], [12.304, -9.174, 23.248], [13.843, -6.842, 23.248], [15.382, -4.511, 23.248], [16.221, -8.591, 23.248]]}, "run_times": ["search of a film's placings with PET-MAD (188 atoms): 133 s on 16 vCPUs (AMD EPYC).", "r²SCAN+rVV10 relaxation of a slab, 5 runs (68 to 188 atoms): 94 to 1,225 s each on 16 vCPUs (AMD EPYC).", "r²SCAN+rVV10 levels of a slab (188 atoms): 251 s on 16 vCPUs (AMD EPYC)."]}